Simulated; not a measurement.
{"material": "Pm-3m Cu₃Au(110) on P6₃/mmc CrSb(0001)", "family": "joints between two conductors", "design": {"substrate": "CrSb", "film": "Cu3Au", "fit": 1}, "method": "One abrupt interface between two stoichiometric slabs in vacuum, at 0 K, with the film strained to the substrate. Indices are on the axes of each space group's standard setting. Each crystal was relaxed beforehand in r²SCAN+rVV10 in VASP. The learned potential PET-MAD ranked its faces and endings, and with D3 chose the arrangement, and but for magnetic metals and some other magnets set the film's thinning and inner displacements and each slab's far face, which DFT holds as they are. r²SCAN+rVV10 in our DFT code (PAW, 480 eV, dipole correction) relaxed up to 6 Å on each side of the interface, and the same atoms of each slab alone, for up to three pairs of endings. The values are those of the pair with the highest work of separation less the cost of its two cuts, which is the potential's less what the bare slabs gain in DFT.", "check_against_measurements": {"summary": "The works were compared with published values for 30 pairs. The 6 pairs of solid elements, whose values rest on estimated surface energies, were 0.27 J/m² off (root mean square), but the 24 of a metal on a carbide, nitride or boride, mostly measured as liquid drops and then raised by 28% (the median by which the solid metals' calculated surface energies exceed their liquids' measured surface tensions), were 1.3 J/m² too high on average, and their differences hardly beat predicting none (1.15 against 1.26 J/m²). The work functions of 41 faces, nearly all of elements, were 0.31 eV off, and 0.11 eV too low on average. Works between other compounds, and the distance, are unchecked. About a fifth of the library was added after this comparison: most of its magnets, ordered alloys and semimetals, every crystal of over 24 atoms, and those with Pr, Nd or a noble gas.", "properties": {"work of separation": {"bar": "missed, with an error in a change of 1.18 J/m², against a bar of 0.45 and 1.44 for predicting no change", "least_change_taken_as_resolved": "1.45 J/m²"}, "contact potential": {"bar": "missed, with an error in a change of 0.41 eV, against a bar of 0.30 and 0.82 for predicting no change", "least_change_taken_as_resolved": "0.45 eV"}}}, "warnings": ["r²SCAN often makes a magnetic metal's moments too large, as it may CrSb's.", "Nothing tests how far the two crystals would react in time, or whether this interface could be grown. Other faces, endings or oxygen contents can give very different values."], "substrate": {"formula": "CrSb", "space_group": "P6_3/mmc", "lattice_lengths_A": [4.161, 4.161, 5.501], "face": "(0001)", "cells_in_the_ending": 1, "outer_planes_before_relaxing": "Cr, Sb at 1.4 Å, Cr at 2.8 Å", "on_the_relaxed_bare_face": "each element's outermost atom lies at a depth of 0.0 Å for Cr and 1.3 Å for Sb", "space_group_note": "The group is that without the spins. The cell was relaxed in a magnetic order of lower symmetry.", "bare_work_function_eV": 3.45}, "film": {"formula": "Cu3Au", "space_group": "Pm-3m", "lattice_lengths_A": [3.726, 3.726, 3.726], "face": "(110)", "cells_in_the_ending": 1, "outer_planes_before_relaxing": "Cu₂, CuAu at 1.3 Å, Cu₂ at 2.6 Å", "on_the_relaxed_bare_face": "each element's outermost atom lies at a depth of 0.0 Å for Cu and 1.1 Å for Au", "note": "The lattice lengths are the unstrained crystal's, and the bare levels the strained film's.", "bare_work_function_eV": 4.43}, "fit": "4 cells of Cu₃Au(110) on 5 of CrSb(0001), with [001] along [1-100], in 75.0 Å² and 130 atoms; the film is strained by −1.3% and −3.3% in the plane and +2.8% along its normal", "values": {"work_of_separation_J_per_m2": 2.85, "shortest_distance_across_A": 2.46, "contact_potential_eV": 0.97}, "standard_errors": {"work_of_separation_J_per_m2": 0.01, "contact_potential_eV": 0.21, "shortest_distance_across_A": 0.06}, "definitions": {"work_of_separation_J_per_m2": "The energy to part the interface into two relaxed slabs, with the film still strained.", "shortest_distance_across_A": "The shortest distance between an atom of the substrate and one of the film.", "contact_potential_eV": "The film's work function less the substrate's, on the bare faces that join.", "standard_errors": "Rough allowances for tied endings, a field in a slab, charge in r²SCAN's bands or a semimetal's gap on the k-mesh. They aren't statistical, and leave out the method's own error."}, "search": ["the learned potential PET-MAD, with D3's dispersion, relaxed 32 placings of 4 pairs of endings, and has a work of separation of 4.57 J/m² for this one", "CrSb ends, before relaxing and in one cell of its face, in Cr, Sb at 1.4 Å, Cr at 2.8 Å", "Cu₃Au ends, before relaxing and in one cell of its face, in Cu₂, CuAu at 1.3 Å, Cu₂ at 2.6 Å", "the potential has no spin, and was given V in place of Cr", "in the search, magnetic CrSb kept its bulk's structure throughout"], "other_endings": ["in the same DFT with Cu₃Au ending in CuAu, Cu₂ at 1.3 Å, CuAu at 2.6 Å, which ranks 0.02 J/m² behind: contact potential +1.38 eV and work of separation 2.83 J/m², with a bare work function of 4.84 eV for Cu₃Au and Cu–Cr nearest across (its joined cell's furthest atom, of Cu, moved 0.54 Å)", "another pair of endings ties with the first, in this ranking or in the potential's alone, so its values could have come first"], "bonding": "shortest distance across 2.46 Å (Cu–Cr, the film's atom first); contacts within 1.17 times their covalent radii and 0.7 Å of both atoms' shortest: Cu–Cr 34.7 per nm² at 2.46–3.14 Å, Cu–Sb 8.0 per nm² at 2.68–2.98 Å, Au–Cr 6.7 per nm² at 2.74–3.13 Å", "magnetism": ["bulk CrSb is antiferromagnetic, with 3.4 µB on Cr, which came lowest from 6 collinear starts in VASP's r²SCAN before it was relaxed, by 107 meV for each magnetic atom; longer and non-collinear orders weren't tried, and the real crystal's may differ", "in our DFT code's spheres, which differ from VASP's, its magnetic atoms nearest the interface have 3.2 to 3.4 µB on Cr, against 3.9 µB on Cr at the bare face; inside the slab they have 3.2 µB on Cr", "CrSb's cells are counted as magnetic ones, and its slab's moments needn't cancel", "with spins started as in the bulk, the joined cell has 16.5 µB, and its parts 20.2"], "moments_of_the_structures_atoms_bohr_magnetons": [-0.28, 3.17, 0.03, -3.25, -0.02, 3.22, 0.0, -3.12, -0.0, 3.35, -0.28, 3.17, 0.03, -3.25, -0.02, 3.22, -0.0, -3.12, -0.02, 3.24, -0.28, 3.17, 0.03, -3.25, -0.02, 3.22, 0.0, -3.13, 0.0, 3.34, -0.28, 3.17, 0.03, -3.25, -0.02, 3.22, -0.0, -3.11, -0.0, 3.24, -0.28, 3.17, 0.03, -3.25, -0.02, 3.21, 0.0, -3.12, 0.0, 3.42, 0.0, -0.0, -0.0, -0.0, -0.0, 0.0, -0.0, -0.0, -0.0, 0.0, -0.0, -0.0, 0.0, -0.0, 0.0, 0.0, 0.01, 0.02, 0.06, 0.06, 0.0, 0.0, -0.0, -0.0, -0.0, 0.0, -0.0, 0.0, -0.0, -0.0, -0.0, -0.0, -0.0, -0.0, 0.01, -0.0, 0.01, 0.02, 0.05, 0.07, -0.0, 0.0, -0.0, -0.0, 0.0, -0.0, 0.0, 0.0, -0.0, -0.0, 0.0, 0.0, -0.01, 0.0, 0.0, 0.0, 0.02, 0.01, 0.07, 0.07, -0.0, 0.0, -0.0, -0.0, -0.0, -0.0, -0.0, -0.0, -0.0, -0.0, -0.0, -0.0, -0.0, 0.0, -0.0, 0.01, 0.02, 0.02, 0.07, 0.05], "structure": {"cell_A": [[0.0, 7.207, 0.0], [-10.402, -3.603, 0.0], [0.0, 0.0, 40.32]], "symbols": "Sb Cr Sb Cr Sb Cr Sb Cr Sb Cr Sb Cr Sb Cr Sb Cr Sb Cr Sb Cr Sb Cr Sb Cr Sb Cr Sb Cr Sb Cr Sb Cr Sb Cr Sb Cr Sb Cr Sb Cr Sb Cr Sb Cr Sb Cr Sb Cr Sb Cr Cu Au Cu Cu Cu Au Cu Cu Cu Au Cu Cu Cu Au Cu Cu Cu Au Cu Cu Cu Au Cu Cu Cu Au Cu Cu Cu Au Cu Cu Cu Au Cu Cu Cu Au Cu Cu Cu Au Cu Cu Cu Au Cu Cu Cu Au Cu Cu Cu Au Cu Cu Cu Au Cu Cu Cu Au Cu Cu Cu Au Cu Cu Cu Au Cu Cu Cu Au Cu Cu Cu Au Cu Cu", "substrate_atoms": 50, "positions_from_the_learned_potential_A": [[-6.24, 1.2, 7.3], [-8.32, -0.0, 8.68], [-8.32, 2.4, 10.05], [-8.32, -0.0, 11.43], [-6.24, 1.2, 12.8], [-8.32, -0.0, 14.18], [-8.32, 2.4, 15.55], [-8.32, -0.0, 16.93], [-6.24, 1.2, 18.3], [-8.32, -0.0, 19.68], [-2.08, 1.2, 7.3], [-4.16, -0.0, 8.68], [-4.16, 2.4, 10.05], [-4.16, -0.0, 11.43], [-2.08, 1.2, 12.8], [-4.16, -0.0, 14.18], [-4.16, 2.4, 15.55], [-4.16, -0.0, 16.93], [-2.08, 1.2, 18.3], [-4.16, -0.0, 19.68], [-4.16, 4.8, 7.3], [-6.24, 3.6, 8.68], [-6.24, -1.2, 10.05], [-6.24, 3.6, 11.43], [-4.16, 4.8, 12.8], [-6.24, 3.6, 14.18], [-6.24, -1.2, 15.55], [-6.24, 3.6, 16.93], [-4.16, 4.8, 18.3], [-6.24, 3.6, 19.68], [-8.32, -2.4, 7.3], [0.0, 0.0, 8.68], [-0.0, 2.4, 10.05], [0.0, 0.0, 11.43], [-8.32, -2.4, 12.8], [0.0, 0.0, 14.18], [-0.0, 2.4, 15.55], [0.0, 0.0, 16.93], [-8.32, -2.4, 18.3], [0.0, 0.0, 19.68], [-10.4, 1.2, 7.3], [-2.08, 3.6, 8.68], [-2.08, 6.01, 10.05], [-2.08, 3.6, 11.43], [-10.4, 1.2, 12.8], [-2.08, 3.6, 14.18], [-2.08, 6.01, 15.55], [-2.08, 3.6, 16.93], [-10.4, 1.2, 18.3], [-2.08, 3.6, 19.68], [-4.67, 3.5, 32.9], [-2.07, 3.5, 33.02], [-0.78, 1.7, 31.69], [-3.36, 1.7, 31.69], [-2.07, 3.5, 30.3], [-4.67, 3.5, 30.29], [-3.37, 1.7, 28.96], [-0.77, 1.7, 28.96], [-4.67, 3.5, 27.62], [-2.07, 3.5, 27.62], [-0.77, 1.7, 26.26], [-3.37, 1.7, 26.26], [-2.07, 3.5, 24.94], [-4.65, 3.5, 24.91], [-3.31, 1.61, 23.53], [-0.83, 1.61, 23.52], [-4.7, 3.38, 22.28], [-2.07, 3.59, 22.31], [-0.7, 1.91, 20.91], [-3.42, 1.89, 20.92], [-9.87, -0.1, 32.9], [-7.27, -0.1, 33.02], [-5.98, -1.91, 31.69], [-8.57, -1.91, 31.69], [-7.28, -0.1, 30.3], [-9.88, -0.1, 30.29], [-8.57, -1.91, 28.96], [-5.98, -1.9, 28.96], [-9.87, -0.1, 27.62], [-7.27, -0.1, 27.62], [-5.97, -1.9, 26.26], [-8.57, -1.9, 26.26], [-7.28, -0.11, 24.94], [-9.9, -0.11, 24.91], [-8.54, -1.94, 23.61], [-5.94, -1.87, 23.56], [-9.83, -0.22, 22.3], [-7.36, -0.07, 22.28], [-6.11, -1.36, 20.57], [-8.62, -2.13, 20.89], [-4.67, -0.1, 32.9], [-2.07, -0.1, 33.02], [-0.78, 5.3, 31.69], [-3.36, 5.3, 31.69], [-2.07, -0.1, 30.3], [-4.67, -0.1, 30.29], [-3.37, 5.3, 28.96], [-0.77, 5.3, 28.96], [-4.67, -0.1, 27.62], [-2.07, -0.1, 27.62], [-0.77, 5.3, 26.26], [-3.37, 5.3, 26.26], [-2.07, -0.11, 24.9], [-4.67, -0.1, 24.94], [-3.36, 5.39, 23.54], [-0.78, 5.39, 23.54], [-4.63, -0.09, 22.25], [-2.06, -0.26, 21.67], [-0.36, 5.06, 20.91], [-3.76, 5.08, 20.91], [-9.87, 3.5, 32.9], [-7.27, 3.5, 33.02], [-5.98, 1.7, 31.69], [-8.57, 1.7, 31.69], [-7.28, 3.5, 30.3], [-9.88, 3.5, 30.29], [-8.57, 1.7, 28.96], [-5.98, 1.7, 28.96], [-9.87, 3.5, 27.62], [-7.27, 3.5, 27.62], [-5.97, 1.7, 26.26], [-8.57, 1.7, 26.26], [-7.26, 3.5, 24.94], [-9.88, 3.51, 24.94], [-8.59, 1.74, 23.59], [-5.99, 1.66, 23.62], [-9.9, 3.5, 22.24], [-7.18, 3.52, 22.28], [-5.9, 1.49, 20.89], [-8.43, 2.27, 20.52]], "relaxed_positions_A": [[-6.24, 1.2, 7.3], [-8.32, 0.0, 8.68], [-8.32, 2.4, 10.05], [-8.32, 0.0, 11.43], [-6.24, 1.2, 12.8], [-8.32, 0.0, 14.18], [-8.32, 2.41, 15.58], [-8.32, -0.01, 16.94], [-6.26, 1.2, 18.31], [-8.35, -0.01, 19.71], [-2.08, 1.2, 7.3], [-4.16, 0.0, 8.68], [-4.16, 2.4, 10.05], [-4.16, 0.0, 11.43], [-2.08, 1.2, 12.8], [-4.16, 0.0, 14.18], [-4.17, 2.39, 15.56], [-4.15, 0.01, 16.95], [-2.08, 1.22, 18.43], [-4.2, -0.04, 19.63], [-4.16, 4.8, 7.3], [-6.24, 3.6, 8.68], [-6.24, -1.2, 10.05], [-6.24, 3.6, 11.43], [-4.16, 4.8, 12.8], [-6.24, 3.6, 14.18], [-6.24, -1.2, 15.57], [-6.23, 3.6, 16.94], [-4.16, 4.81, 18.29], [-6.2, 3.6, 19.7], [-8.32, -2.4, 7.3], [0.0, 0.0, 8.68], [0.0, 2.4, 10.05], [0.0, 0.0, 11.43], [-8.32, -2.4, 12.8], [0.0, 0.0, 14.18], [0.0, 2.4, 15.56], [-0.01, 0.01, 16.95], [-8.3, -2.4, 18.31], [0.05, -0.04, 19.63], [-10.4, 1.2, 7.3], [-2.08, 3.6, 8.68], [-2.08, 6.01, 10.05], [-2.08, 3.6, 11.43], [-10.4, 1.2, 12.8], [-2.08, 3.6, 14.18], [-2.08, 6.0, 15.57], [-2.08, 3.58, 16.93], [-10.39, 1.21, 18.29], [-2.07, 3.65, 19.6], [-4.67, 3.51, 33.01], [-2.07, 3.51, 33.13], [-0.77, 1.71, 31.8], [-3.36, 1.71, 31.8], [-2.07, 3.51, 30.42], [-4.67, 3.51, 30.4], [-3.36, 1.71, 29.08], [-0.77, 1.71, 29.07], [-4.67, 3.51, 27.73], [-2.07, 3.51, 27.73], [-0.77, 1.71, 26.38], [-3.37, 1.71, 26.38], [-2.07, 3.52, 25.02], [-4.65, 3.51, 25.01], [-3.31, 1.64, 23.64], [-0.83, 1.64, 23.63], [-4.68, 3.36, 22.35], [-2.07, 3.59, 22.35], [-0.74, 1.84, 21.02], [-3.39, 1.84, 21.02], [-9.87, -0.09, 33.01], [-7.27, -0.09, 33.13], [-5.97, -1.89, 31.8], [-8.56, -1.89, 31.8], [-7.27, -0.09, 30.42], [-9.87, -0.09, 30.4], [-8.57, -1.89, 29.08], [-5.97, -1.89, 29.07], [-9.87, -0.09, 27.73], [-7.27, -0.09, 27.73], [-5.97, -1.89, 26.38], [-8.57, -1.89, 26.38], [-7.28, -0.09, 25.04], [-9.89, -0.1, 25.01], [-8.56, -1.93, 23.71], [-5.94, -1.83, 23.68], [-9.86, -0.24, 22.36], [-7.4, -0.03, 22.37], [-6.08, -1.45, 20.87], [-8.63, -2.14, 20.96], [-4.67, -0.09, 33.01], [-2.07, -0.09, 33.13], [-0.77, 5.31, 31.8], [-3.36, 5.31, 31.8], [-2.07, -0.09, 30.42], [-4.67, -0.09, 30.4], [-3.36, 5.31, 29.08], [-0.77, 5.31, 29.07], [-4.67, -0.09, 27.73], [-2.07, -0.09, 27.73], [-0.77, 5.31, 26.38], [-3.37, 5.31, 26.38], [-2.07, -0.11, 24.99], [-4.66, -0.08, 25.04], [-3.37, 5.36, 23.65], [-0.76, 5.36, 23.65], [-4.62, -0.08, 22.34], [-2.06, -0.28, 21.9], [-0.38, 5.08, 20.99], [-3.75, 5.08, 20.99], [-9.87, 3.51, 33.01], [-7.27, 3.51, 33.13], [-5.97, 1.71, 31.8], [-8.56, 1.71, 31.8], [-7.27, 3.51, 30.42], [-9.87, 3.51, 30.4], [-8.57, 1.71, 29.08], [-5.97, 1.71, 29.07], [-9.87, 3.51, 27.73], [-7.27, 3.51, 27.73], [-5.97, 1.71, 26.38], [-8.57, 1.71, 26.38], [-7.26, 3.52, 25.04], [-9.88, 3.52, 25.04], [-8.6, 1.77, 23.69], [-5.98, 1.67, 23.71], [-9.91, 3.52, 22.34], [-7.15, 3.57, 22.38], [-5.91, 1.47, 20.96], [-8.46, 2.18, 20.83]], "largest_force_eV_per_A": 0.075}, "run_times": ["structure search with the learned potential PET-MAD and D3 (130 atoms): 190 s on 16 vCPUs (AMD EPYC).", "r²SCAN+rVV10 relaxation of a slab in our DFT code, 7 runs (50 to 130 atoms): 177 to 4,213 s each on 16 vCPUs (AMD EPYC, Intel Xeon).", "r²SCAN+rVV10 single point of a slab in our DFT code, 2 runs (130 atoms): 802 to 855 s each on 60 vCPUs (Intel Xeon).", "r²SCAN+rVV10 single point of a slab in our DFT code, 3 runs (50 to 80 atoms): 238 to 420 s each on 16 vCPUs (AMD EPYC, Intel Xeon)."]}